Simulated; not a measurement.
{"material": "amorphous Al₂O₃", "defect": "interstitial Zn", "method": "These results are calculated by density functional theory, in the hybrid HSE06 unless a key names another functional. The film is modelled by 6 periodic cells, with no surface, which were chosen from 8 for a low energy and a wide gap. First the learned potential PET-MAD-S 1.6 quenched them from the melt at about 60 K/ps, with springs to keep hot anions from pairing. r²SCAN then aged each by keeping whichever of over 100 local disturbances lowered it, and r²SCAN+rVV10 relaxed it to zero stress. Plain r²SCAN then relaxed its atoms once more. Each site is a random hollow of a cell. The film only relaxes about the defect, and isn't melted or annealed with it, so an impurity that was there during growth may be bonded otherwise. The search can move the defect by a bond or more, and to another place at each charge. Our plane-wave PAW DFT code relaxed each charge at fixed volume and spin, first in r²SCAN (500 eV) from distorted starts and from the neighbouring charges' structures, and then in HSE06 (450 eV) from the best of those, at the k-point (¼, ¼, ¼), with Γ too for the band edges. Spin–orbit coupling and zero-point motion are left out. Charged cells have Kumagai and Oba's correction, and vertical levels that of Gake et al., both in our own code, with the film's dielectric constants from perturbation theory in r²SCAN, at Γ in one to three of its cells.", "known_error": "In our tests, mostly on vacancies, H and main-group guests in oxides and nitrides, a site's thermodynamic level in HSE06 moved by 0.05 eV in VASP at the same structures (root mean square), by 0.2 in a cell four times as large, and by 0.2 with 60% more starts, which moved a mean of six sites by 0.1. Most hardly moved, and a few by 1 eV or more. Those starts moved HSE06's vertical levels by 0.4 eV, and formation energies in both HSE06 and r²SCAN by 0.2, apart from two sites in Si₃N₄. Where we compared them, HSE06's gaps of such cells lay from about 1.5 eV under measured ones (SiO₂ and AlN) to about 1 over (Nb₂O₅), so whether a level near an edge is in a real film's gap isn't settled.", "check_against_measurements": "In HSE06, eleven vertical levels in amorphous oxides were 0.9 eV from measured absorption, photoemission and detrapping energies (root mean square), which misses our bar of 0.6, though an absorption also has the attraction that these leave out. The error in a change was 1.2 eV, against 2.1 for predicting none. HSE06's thermodynamic levels in two silicate glasses failed against redox potentials in melts: under 80% of pairs were in order, and changes were worse than predicting none. A melt compensates each charge and these cells don't, and the errors follow the defect's charge, by about 1 eV for each unit.", "definitions": "A level is the Fermi level at which two relaxed charges are equal in energy, whatever barrier lies between them. A vertical level keeps the atoms of its first charge, and has no attraction between electron and hole. Each method's edges are its own highest filled and lowest empty levels of the same cell with nothing added. They can be tail states, and they and the film's own traps can lie on the miscoordinated atoms that a fast quench leaves. U is the level at which a charge gains an electron less that at which it loses one. It is given only at sites where every carrier is on or beside the defect, and the spin on the Zn changes in both steps with no bond between anions made or broken, so its mean needn't be the difference of the mean levels. A carrier counts as spread if under about half of it lies in a sphere of 15 atoms' volume. So small a cell can't hold a shallow, hydrogen-like state. A state with no unpaired electron is spin-restricted. Each method has its own state of each charge, which is the lowest that it found, except that one with a spread carrier has to be 0.7 eV lower to count, and one with a carrier trapped elsewhere 0.5 eV. Charges that weren't tried can be lower, as the film itself can trap further carriers. A bond is any contact within 0.45 Å of the covalent radii's sum that no third atom bridges at over 80°. Formation energies have the Fermi level at the method's own valence edge, and exchange atoms with hcp Zn. They leave out what the glass itself gained, where undoing the defect shows a gain. If the Zn held all the change, its formal valence would be the charge. An atom's spin or share is that in its Voronoi cell.", "charges_tried": ["+2", "+1", "0"], "site": "6 of 6", "place_angstrom": [7.33, 8.02, 1.41], "the_host_cells_atoms_by_number_of_bonds_in_r2scan": {"Al": {"4": 23, "5": 18, "6": 3}, "O": {"2": 2, "3": 60, "4": 4}}, "structure_before_relaxing_made_from_the_r2scan_host": {"lattice_angstrom": [[10.379, -0.126, -0.168], [-0.122, 10.994, 0.298], [-0.164, 0.294, 10.325]], "positions_angstrom": {"Al1": [9.37, 5.5, 9.98], "Al2": [4.65, 4.14, 8.92], "Al3": [6.24, 9.67, 0.53], "Al4": [5.31, 1.0, 8.33], "Al5": [2.15, 4.43, 6.67], "Al6": [9.16, 10.41, 7.39], "Al7": [10.15, 7.38, 1.06], "Al8": [6.72, 7.25, 6.27], "Al9": [5.57, 5.66, 3.26], "Al10": [0.75, 8.6, 6.04], "Al11": [1.83, 10.7, 7.97], "Al12": [3.55, 9.36, 9.43], "Al13": [1.16, 7.33, 8.89], "Al14": [2.05, 1.73, 5.33], "Al15": [7.47, 1.43, 6.8], "Al16": [10.28, 11.08, 3.56], "Al17": [8.65, 8.2, 3.78], "Al18": [3.04, 5.98, 4.01], "Al19": [3.95, 3.55, 1.84], "Al20": [4.0, 6.62, 7.93], "Al21": [2.92, 0.42, 2.65], "Al22": [7.67, 2.97, 0.29], "Al23": [0.22, 1.63, 0.87], "Al24": [8.01, 4.48, 5.14], "Al25": [8.55, 0.62, 9.44], "Al26": [1.61, 8.7, 3.57], "Al27": [1.1, 4.72, 2.21], "Al28": [7.91, 8.29, 9.04], "Al29": [9.87, 2.8, 3.22], "Al30": [7.86, 5.78, 2.03], "Al31": [0.35, 6.05, 4.68], "Al32": [4.38, 8.55, 2.34], "Al33": [7.7, 0.39, 2.15], "Al34": [0.78, 10.07, 10.88], "Al35": [10.03, 5.36, 7.37], "Al36": [4.69, 3.72, 5.64], "Al37": [6.99, 10.04, 4.84], "Al38": [2.98, 2.4, 10.17], "Al39": [3.97, 9.02, 6.15], "Al40": [5.11, 0.81, 4.88], "Al41": [5.52, 6.89, 0.17], "Al42": [7.06, 4.31, 7.69], "Al43": [6.58, 2.65, 3.2], "Al44": [0.52, 2.28, 8.1], "O45": [4.55, 5.19, 4.71], "O46": [7.18, 8.22, 4.81], "O47": [6.41, 8.48, 9.95], "O48": [0.77, 9.97, 4.61], "O49": [6.97, 5.53, 6.29], "O50": [1.69, 1.3, 7.05], "O51": [0.57, 3.09, 1.83], "O52": [8.92, 2.34, 10.09], "O53": [8.6, 4.95, 8.4], "O54": [5.81, 9.51, 2.21], "O55": [10.44, 4.52, 3.46], "O56": [5.61, 1.06, 6.58], "O57": [8.2, 3.13, 3.87], "O58": [7.76, 3.13, 6.46], "O59": [5.17, 9.98, 5.28], "O60": [2.89, 7.78, 8.69], "O61": [2.81, 4.63, 2.67], "O62": [3.76, 3.77, 0.11], "O63": [8.71, 7.18, 10.12], "O64": [7.9, 10.87, 6.22], "O65": [0.64, 3.85, 7.33], "O66": [8.39, 4.48, 0.94], "O67": [7.63, 10.67, 0.83], "O68": [3.2, 5.08, 7.87], "O69": [5.5, 3.97, 2.48], "O70": [1.29, 2.3, 9.73], "O71": [0.74, 8.18, -0.24], "O72": [4.92, 7.58, 6.72], "O73": [1.93, 5.6, 5.42], "O74": [5.42, 2.56, 4.56], "O75": [4.33, 7.06, 3.25], "O76": [9.32, 1.2, 2.35], "O77": [6.41, 3.8, 9.38], "O78": [3.05, 9.62, 2.83], "O79": [6.94, 1.99, 1.59], "O80": [3.31, 0.85, 4.36], "O81": [7.06, 1.18, 8.53], "O82": [4.19, 8.06, 0.6], "O83": [9.46, 1.14, 7.66], "O84": [2.98, 3.16, 5.77], "O85": [8.5, 10.0, 3.59], "O86": [2.47, 8.45, 5.41], "O87": [6.21, 6.28, 1.62], "O88": [0.34, 5.85, 1.19], "O89": [2.14, 10.47, 9.74], "O90": [10.05, 7.63, 4.68], "O91": [1.61, 6.89, 3.4], "O92": [10.93, 8.78, 1.91], "O93": [3.58, 1.74, 1.61], "O94": [5.32, 3.91, 7.24], "O95": [10.02, 11.2, 10.48], "O96": [4.12, 2.17, 8.88], "O97": [3.39, 10.0, 7.56], "O98": [0.5, 5.73, 9.14], "O99": [4.87, 10.58, 9.69], "O100": [1.16, 11.48, 2.37], "O101": [6.63, 0.63, 3.67], "O102": [5.1, 6.08, 9.18], "O103": [7.79, 7.94, 7.4], "O104": [0.53, 7.24, 7.24], "O105": [0.4, 9.88, 7.29], "O106": [7.31, 5.49, 3.72], "O107": [0.53, 1.77, 4.43], "O108": [8.49, 9.93, 8.92], "O109": [8.81, 7.24, 2.33], "O110": [9.52, 5.26, 5.68], "Zn111": [7.33, 8.02, 1.41]}}, "gap_in_hse06_ev": 5.28, "gap_in_r2scan_ev": 4.16, "levels": [{"charges": "+2/+1", "above_valence_edge_in_hse06_ev": 4.35, "below_conduction_edge_in_hse06_ev": 0.93, "above_valence_edge_in_r2scan_ev": 3.33}, {"charges": "+1/0", "above_valence_edge_in_hse06_ev": 3.22, "below_conduction_edge_in_hse06_ev": 2.06, "above_valence_edge_in_r2scan_ev": 2.34}, {"charges": "+2/0", "above_valence_edge_in_hse06_ev": 3.78, "below_conduction_edge_in_hse06_ev": 1.49, "above_valence_edge_in_r2scan_ev": 2.84}], "vertical_levels": [{"from_charge": "+1", "to_charge": "+2", "above_valence_edge_in_hse06_ev": 1.76, "below_conduction_edge_in_hse06_ev": 3.52}, {"from_charge": "+1", "to_charge": "0", "above_valence_edge_in_hse06_ev": 5.05, "below_conduction_edge_in_hse06_ev": 0.23}, {"from_charge": "0", "to_charge": "+1", "above_valence_edge_in_hse06_ev": 1.24, "below_conduction_edge_in_hse06_ev": 4.03}], "u_by_charge_in_hse06_ev": {"+1": -1.13}, "states_in_hse06": [{"charge": "+2", "unpaired_electrons": 0, "lowest_of_the_charges_tried_at_fermi_levels": "below 3.78 eV", "formation_energy_in_r2scan_ev": -2.24, "correction_included_in_hse06_ev": 1.09, "bonds_of_the_added_Zn": "O at 1.92, O at 1.94, O at 2.09, O at 2.18, O at 2.18 Å", "unpaired_electrons_tried_in_either_method": [0], "starts": {"HSE06": 1, "r²SCAN": 9}, "largest_force_ev_per_angstrom": 0.022, "relaxed_positions_of_atoms_that_moved_over_0.15_angstrom": {"Al10": [0.74, 8.44, 6.2], "Al16": [10.61, 11.4, 3.5], "Al17": [9.54, 8.7, 3.4], "Al21": [3.06, 0.46, 2.57], "Al26": [1.73, 8.71, 3.69], "Al30": [7.98, 5.72, 2.11], "Al32": [4.22, 8.45, 2.21], "O46": [6.88, 8.2, 4.83], "O48": [0.48, 9.97, 4.35], "O54": [5.71, 9.34, 2.1], "O85": [8.18, 9.83, 3.44], "O86": [2.39, 8.63, 5.44], "O87": [6.35, 6.42, 1.68], "O92": [10.76, 8.78, 1.97], "O100": [1.31, 11.56, 2.27], "O107": [0.68, 1.94, 4.41], "Zn111": [6.96, 8.1, 2.92]}}, {"charge": "+1", "unpaired_electrons": 1, "carriers": "on or beside the defect", "formation_energy_in_r2scan_ev": 1.09, "correction_included_in_hse06_ev": 0.41, "bonds_of_the_added_Zn": "O at 2.02, O at 2.12, O at 2.15, Al at 2.60 Å", "atoms_with_most_spin": [{"atom": "Zn111", "spin": 0.46}], "other_minima": [{"uncorrected_energy_over_this_in_hse06_ev": 0.05, "unpaired_electrons": 1}], "unpaired_electrons_tried_in_either_method": [1], "starts": {"HSE06": 2, "r²SCAN": 19}, "largest_force_ev_per_angstrom": 0.015, "relaxed_positions_of_atoms_that_moved_over_0.15_angstrom": {"Al17": [8.71, 8.11, 3.93], "Al33": [7.57, 0.73, 2.19], "Al40": [5.18, 0.86, 4.75], "Al43": [6.65, 3.25, 3.17], "O57": [8.29, 3.06, 3.96], "O67": [7.46, 10.9, 0.86], "O69": [5.33, 4.16, 2.32], "O74": [5.54, 2.67, 4.46], "O79": [6.93, 2.28, 1.68], "O85": [8.63, 9.87, 3.58], "O87": [6.26, 6.45, 1.66], "O95": [9.89, 11.11, 10.63], "O106": [7.19, 5.16, 3.6], "O109": [8.94, 7.04, 2.55], "Zn111": [8.8, 9.53, 1.49]}}, {"charge": "0", "unpaired_electrons": 0, "carriers": "on or beside the defect", "lowest_of_the_charges_tried_at_fermi_levels": "above 3.78 eV", "formation_energy_in_r2scan_ev": 3.43, "bonds_of_the_added_Zn": "O at 1.93, O at 2.33, Al at 2.38 Å", "unpaired_electrons_tried_in_either_method": [0, 2], "starts": {"HSE06": 1, "r²SCAN": 32}, "largest_force_ev_per_angstrom": 0.015, "relaxed_positions_of_atoms_that_moved_over_0.15_angstrom": {"Al3": [6.1, 9.83, 0.42], "Al7": [10.6, 7.18, 1.57], "Al8": [6.83, 7.22, 6.53], "Al10": [1.0, 8.41, 6.38], "Al13": [1.2, 7.26, 9.15], "Al17": [8.91, 8.24, 3.93], "Al21": [2.76, 0.28, 2.78], "Al26": [1.57, 8.73, 3.79], "Al27": [1.14, 4.48, 2.23], "Al28": [8.02, 8.26, 9.38], "Al30": [8.03, 5.9, 2.02], "Al31": [0.25, 6.08, 4.52], "Al32": [4.12, 8.45, 2.15], "Al33": [7.64, 0.69, 2.14], "Al34": [0.74, 10.13, 11.19], "Al37": [7.22, 10.02, 5.01], "Al40": [5.31, 0.84, 4.74], "Al43": [6.73, 3.26, 3.17], "O46": [7.52, 8.23, 5.24], "O47": [6.45, 8.56, 10.11], "O48": [1.38, 10.41, 4.41], "O51": [0.54, 2.94, 1.82], "O54": [5.48, 9.51, 2.02], "O55": [10.64, 4.34, 3.57], "O57": [8.36, 3.07, 3.99], "O59": [5.31, 9.98, 5.37], "O63": [8.74, 7.2, 10.66], "O64": [7.89, 10.94, 6.39], "O67": [7.44, 10.81, 0.9], "O69": [5.38, 4.12, 2.31], "O71": [0.98, 8.05, 0.2], "O73": [1.89, 5.73, 5.34], "O74": [5.64, 2.67, 4.46], "O78": [2.89, 9.5, 2.68], "O79": [6.97, 2.25, 1.71], "O80": [3.52, 0.94, 4.3], "O82": [4.12, 7.95, 0.45], "O85": [8.96, 10.01, 4.21], "O87": [6.33, 6.43, 1.65], "O88": [0.43, 5.64, 1.25], "O90": [10.49, 7.86, 4.77], "O91": [1.63, 6.96, 3.19], "O92": [10.65, 8.84, 2.23], "O95": [9.88, 11.1, 10.5], "O99": [4.76, 10.57, 9.56], "O100": [1.17, 11.36, 2.09], "O101": [6.75, 0.39, 3.64], "O103": [7.77, 7.48, 7.92], "O104": [0.47, 7.23, 7.51], "O106": [7.21, 5.15, 3.61], "O109": [9.37, 6.63, 3.0], "O110": [9.52, 5.41, 5.68], "Zn111": [7.05, 8.48, 2.47]}}]}